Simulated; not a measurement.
{"formula": "CuCr2PaO8", "space_group": "I-4m2", "property": "effective masses", "method": {"name": "r²SCAN+U without spin–orbit coupling or phonons, as the bare bands' conductivity masses, averaged over each edge's carriers at 300 K", "program": "The DFT code and BoltzTraP2 26.3.1"}, "notes": ["A carrier's mass is the harmonic mean over directions.", "The distance to the next band is the least at one k-point, among the states within 0.1 eV of the edge.", "The moments are held in their order, which a real crystal may have lost at 300 K. Another order, even of nearly the same energy, can halve or double a heavy mass.", "These masses can depend strongly on the U, and with the same U two codes differed by a quarter in one of our tests. Real carriers in such a crystal may hop as small polarons, which are left out.", "In reality an actinide's 5f bands are much changed by spin–orbit coupling and by correlation, which are left out, so the figures for any edge that is made of them are only a rough guide.", "The remaining notes are on the crystal's structure and ground state.", "Few compounds of Pa have been made, so a missing competing phase is likelier than usual.", "r²SCAN binds monovalent Cu in oxides too weakly against divalent Cu and the metal, by about 0.1 eV for each Cu atom in our test against measurement. So it makes Cu₂O unstable against CuO and Cu, though the real one is stable.", "r²SCAN+U can choose the wrong magnetic order, or give one to a crystal that really has none."], "caution": "Some of these results are doubtful; see the notes after them.", "structure": {"cell": {"a": 6.859, "c": 6.435}, "sites": [["Cu", "2a", 0, 0, 0], ["Cr", "2b", 0, 0, 0.5], ["Cr", "2c", 0, 0.5, 0.25], ["Pa", "2d", 0, 0.5, 0.75], ["O", "8i", 0.202, 0, 0.3352], ["O", "8i", 0.3105, 0, 0.9122]], "relaxed_in": "r²SCAN+U (U = 1 eV on Cr)", "starting_structure": "a calculated one from the Alexandria database"}, "values": {"electron_mass_mₑ": 1.8, "electron_masses_by_direction_mₑ": {"in the ab plane": 3.5, "along c": 0.91}, "electron_density_of_states_mass_mₑ": 2.0, "effective_density_of_conduction_states_at_300_K_per_cm3": 7e+19, "distance_to_the_next_conduction_band_of_its_spin_eV": 0.1, "hole_mass_mₑ": 11, "hole_masses_by_direction_mₑ": {"in the ab plane": 14, "along c": 8.2}, "hole_density_of_states_mass_mₑ": 6.5, "effective_density_of_valence_states_at_300_K_per_cm3": 4.2e+20, "distance_to_the_next_valence_band_of_its_spin_eV": 0.03}, "ground_state": {"method": "r²SCAN+U", "program": "dft", "energy_above_hull_meV_per_atom": 166, "magnetic_order": "antiferromagnetic"}, "notes_on_the_results": {"notes": ["The gap of these bands, 0.64 eV, is well under HSE06's, 1.61, but HSE06 can overstate the gaps of such compounds, so either may be the nearer.", "The magnetic cell is twice as large as the crystal's primitive cell. That folds the bands, so the next band can be the same one, brought from another wavevector.", "The remaining notes are on the crystal's structure and ground state.", "In our tests on oxides of tetravalent or pentavalent Cr, so narrow a gap in r²SCAN with a U was typically a quarter of HSE06's. So it may be several times too narrow, though the only one that we could set against measurement was too wide."], "on_the_method": {"known_error": "We have no test on magnets or on bands as narrow as its holes', whose masses depend strongly on the functional and the U, and whose real carriers often hop as small polarons."}}, "run_times": {"this_property": ["r²SCAN+U single point with band energies, 5 runs (24 atoms, 128 k-points, spin-polarised): from 43 s (bands at 30 k-points) to 5.5 min (bands at 320 k-points) on 16 vCPUs, summing to 11 min.", "BoltzTraP2, band interpolation and Boltzmann transport (24 atoms, 26 bands, 233 irreducible k-points): 7 s on 4 vCPUs (AMD EPYC).", "Together these used 2.8 vCPU-hours."]}}